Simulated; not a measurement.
{"material": "amorphous Ta₅₁Hf₄₉ oxide", "family": "optical oxide films and glasses", "design": {"base": "Ta", "second": "Hf", "second_percent": 49, "third": null, "third_percent": 0, "fourth": null, "fourth_percent": 0}, "nominal_atomic_percent": {"Hf": 15.05, "O": 69.28, "Ta": 15.67}, "method": "One cell of this glass, which learned potentials quenched from the melt and DFT then relaxed. One cell's values scatter about the glass's. Springs kept the hot anions from pairing. So fast a quench leaves more disorder than a real glass has, and the composition may really crystallise or unmix. VASP then calculated the cells in r²SCAN+rVV10 at one k-point, without spin. A cell counts as relaxed if no force is over 0.15 eV/Å. A learned potential proposes how the ions follow a strain or a field, and directions in which it slides are pinned. That can leave one cell's modulus a fifth too high. The moduli are Voigt's averages, an upper bound. Neighbours are counted within 1.32 times the cation's usual distance to its three nearest anions, and their means are over the cations. The mean bond length averages each kind of bond's median. The formation energy is from the elements' crystals and molecules, whose runs had their own cutoff and k-meshes, with no correction. The electrons' responses are plain r²SCAN's. The spectrum is of independent electrons on a finer mesh, with the empty bands raised by HSE06's shift. Tauc's line is fitted where α is 30,000 to 200,000 per cm, and no gap is given where it ends well below the cells' lowest transitions. The index is at 633 nm, from ε∞ in a finite field, with that spectrum's dispersion.", "check_against_measurements": {"summary": "Against measurements on dense films and bulk glasses of oxides and oxynitrides, this method's mean error, and its root-mean-square error in a change, were: density 1% low and 5% (45 cases); Young's modulus 18% low and 21% (29 cases); index 1% high and 3% (34 cases); dielectric constant κ 3% low and 37% (76 cases); Tauc gap 13% low and 23% (31 cases, and 1 with no value). Over amorphous materials of all sorts, they were 1% high and 2% for 50 bond lengths, and 1% high and 13% for 53 coordination numbers. No formation energy or thermal conductivity was compared.", "properties": {"density": {"bar": "met", "least_change_taken_as_resolved": "12%"}, "Young's modulus": {"bar": "missed, with an error in a change of 21% (23% among films), against a bar of 11% and 64% for predicting no change", "least_change_taken_as_resolved": "26%"}, "refractive index": {"bar": "missed, with an error in a change of 4.1% among films, against a bar of 3.5% and 19% for predicting no change", "least_change_taken_as_resolved": "7%"}, "dielectric constant κ": {"bar": "missed, with an error in a change of 37% (45% among films), against a bar of 15% and 90% for predicting no change", "least_change_taken_as_resolved": "57%"}, "Tauc gap": {"bar": "missed, with an error in a change of 23%, against a bar of 9% and 39% for predicting no change", "least_change_taken_as_resolved": "26%"}, "mean bond length": {"bar": "missed, with an error in a change of 2.7% among films, against a bar of 2% and 22% for predicting no change", "least_change_taken_as_resolved": "4%"}, "mean coordination number": {"bar": "missed, with an error in a change of 13% (15% among films), against a bar of 10% and 69% for predicting no change", "least_change_taken_as_resolved": "17%"}}}, "atoms_in_the_cell": {"Hf": 15, "O": 70, "Ta": 16}, "density_g_per_cm3": 8.776, "youngs_modulus_gpa": 115.473, "mean_coordination": 6.355, "mean_bond_length_angstrom": 2.052, "formation_energy_ev_per_atom": -3.347, "static_dielectric_constant": 21.523, "refractive_index": 2.138, "tauc_gap_ev": 4.634, "bulk_modulus_gpa": 109.159, "shear_modulus_gpa": 43.618, "electronic_dielectric_constant": 4.407, "hse06_gap_between_levels_at_gamma_ev": 4.616, "failures": [], "structure_from_the_learned_potential": {"cubic_cell_side_angstrom": 10.901, "positions_angstrom": {"Hf": [[0.918, 8.094, 6.564], [9.931, 6.08, 8.069], [0.893, 0.331, 7.096], [9.816, 5.756, 4.79], [3.947, 7.413, 5.21], [3.754, 0.476, 4.581], [3.809, 0.045, 8.541], [6.452, 0.856, 6.535], [6.593, 1.555, 10.278], [10.099, 1.078, 10.419], [6.182, 1.903, 2.912], [1.169, 5.147, 0.56], [0.386, 0.22, 2.316], [2.889, 7.663, 8.978], [3.707, 4.408, 2.683]], "O": [[5.396, 1.686, 4.807], [8.092, 10.811, 10.28], [5.97, 4.101, 2.943], [4.362, 2.493, 2.089], [10.413, 10.824, 8.677], [3.091, 3.562, 9.065], [7.117, 2.69, 6.92], [8.369, 0.257, 6.842], [0.653, 7.61, 8.716], [7.378, 9.152, 2.198], [5.755, 3.438, 10.572], [5.558, 4.473, 8.304], [0.652, 4.884, 8.181], [9.321, 7.887, 1.122], [4.411, 5.625, 4.189], [9.843, 9.908, 3.331], [2.156, 9.69, 7.498], [1.179, 1.058, 0.511], [10.428, 10.081, 0.458], [3.644, 7.811, 2.763], [6.592, 1.02, 1.208], [5.865, 7.582, 4.227], [1.898, 0.948, 5.348], [7.409, 6.459, 8.186], [10.669, 7.139, 3.422], [10.412, 4.126, 1.364], [10.77, 4.037, 4.262], [8.007, 3.526, 1.351], [8.8, 4.365, 8.662], [1.31, 9.33, 2.314], [2.44, 3.508, 0.884], [2.62, 3.217, 3.898], [5.063, 0.024, 2.926], [7.22, 9.249, 7.917], [6.848, 10.269, 4.909], [10.379, 5.657, 10.225], [4.637, 5.22, 0.858], [4.702, 6.61, 9.287], [6.52, 5.141, 5.733], [0.198, 2.271, 6.833], [5.29, 7.572, 6.714], [8.064, 2.056, 3.644], [8.916, 5.178, 6.459], [6.603, 8.284, 10.379], [0.259, 6.262, 6.193], [9.737, 1.512, 1.51], [1.94, 9.094, 10.239], [2.475, 0.733, 2.681], [9.547, 7.9, 7.087], [2.781, 7.179, 7.028], [4.403, 9.065, 8.887], [6.838, 6.369, 2.093], [1.922, 7.877, 4.736], [8.419, 4.694, 3.671], [0.927, 7.188, 0.911], [8.264, 7.159, 4.3], [10.657, 9.817, 6.26], [4.359, 0.357, 6.616], [2.108, 1.259, 8.454], [9.281, 8.534, 9.601], [2.214, 3.638, 6.443], [0.038, 2.901, 9.79], [5.806, 0.792, 8.566], [7.763, 5.449, 10.668], [8.465, 2.331, 10.036], [2.036, 5.597, 2.396], [4.21, 9.428, 4.732], [4.013, 0.909, 10.549], [2.566, 5.861, 10.104], [10.897, 1.752, 3.672]], "Ta": [[9.474, 2.991, 2.893], [7.24, 4.484, 7.388], [6.575, 4.84, 1.07], [1.856, 7.637, 2.779], [9.093, 9.67, 7.699], [1.378, 3.234, 8.187], [0.238, 8.456, 10.558], [9.178, 8.262, 2.981], [9.193, 4.131, 10.588], [4.343, 4.743, 9.768], [6.606, 5.759, 3.986], [6.102, 7.781, 8.343], [1.232, 2.829, 5.051], [8.027, 9.103, 0.161], [5.974, 9.407, 3.611], [2.942, 1.635, 1.012]]}}, "structure_relaxed_by_dft": {"cubic_cell_side_angstrom": 10.819, "positions_angstrom": {"Hf": [[0.89, 8.047, 6.542], [9.791, 6.113, 8.043], [0.927, 0.314, 7.021], [9.735, 5.695, 4.736], [3.892, 7.346, 5.289], [3.757, 0.62, 4.449], [3.835, 0.109, 8.376], [6.478, 0.884, 6.347], [6.553, 1.467, 10.089], [10.075, 1.11, 10.255], [6.309, 1.712, 2.719], [1.143, 5.062, 0.573], [0.38, 0.196, 2.251], [2.833, 7.693, 8.999], [3.68, 4.249, 2.732]], "O": [[5.506, 1.715, 4.6], [8.141, 10.765, 9.679], [5.873, 4.008, 3.023], [4.516, 2.395, 1.892], [10.461, 10.789, 8.603], [3.034, 3.529, 9.121], [7.078, 2.719, 6.884], [8.385, 0.344, 6.734], [0.616, 7.569, 8.692], [7.264, 9.02, 2.285], [5.776, 3.399, 10.409], [5.416, 4.542, 8.196], [0.624, 4.896, 8.11], [9.185, 7.959, 1.124], [4.287, 5.589, 4.178], [9.725, 9.911, 3.308], [2.192, 9.62, 7.485], [1.23, 0.963, 0.381], [10.194, 10.083, 0.477], [3.663, 7.87, 2.621], [6.909, 0.455, 0.977], [5.776, 7.491, 4.329], [1.887, 0.887, 5.273], [7.382, 6.454, 8.254], [10.565, 7.098, 3.412], [10.217, 4.157, 1.401], [10.764, 4.007, 4.207], [7.743, 3.204, 1.455], [8.726, 4.356, 8.624], [1.201, 9.197, 2.241], [2.355, 3.387, 1.044], [2.829, 2.902, 3.96], [5.048, 0.024, 2.786], [7.087, 9.243, 7.738], [6.721, 10.147, 4.84], [10.279, 5.662, 10.162], [4.525, 5.049, 0.894], [4.669, 6.661, 9.396], [6.402, 5.114, 5.736], [0.22, 2.278, 6.729], [5.212, 7.487, 6.791], [8.085, 1.856, 3.672], [8.804, 5.193, 6.421], [6.596, 8.486, 10.346], [0.191, 6.258, 6.16], [9.743, 1.559, 1.454], [1.835, 9.018, 10.266], [2.489, 0.668, 2.57], [9.432, 7.933, 7.107], [2.725, 7.125, 7.055], [4.377, 9.065, 8.859], [6.627, 6.262, 2.094], [1.916, 7.761, 4.702], [8.344, 4.573, 3.649], [0.863, 7.05, 0.959], [8.158, 7.035, 4.258], [10.612, 9.754, 6.187], [4.36, 0.472, 6.445], [2.162, 1.311, 8.329], [9.174, 8.54, 9.582], [2.243, 3.669, 6.377], [0.094, 2.96, 9.764], [5.824, 0.821, 8.372], [7.705, 5.352, 10.765], [8.407, 2.339, 9.974], [2.054, 5.51, 2.418], [4.075, 9.399, 4.684], [4.158, 0.906, 10.384], [2.516, 5.828, 10.056], [0.055, 1.727, 3.631]], "Ta": [[9.407, 2.922, 2.907], [7.154, 4.5, 7.366], [6.441, 4.644, 1.152], [1.889, 7.546, 2.745], [8.966, 9.697, 7.74], [1.401, 3.28, 8.103], [0.112, 8.349, 10.542], [9.075, 8.237, 2.997], [9.109, 4.106, 10.519], [4.299, 4.767, 9.716], [6.509, 5.701, 3.983], [6.063, 7.795, 8.392], [1.244, 2.765, 5.025], [7.92, 9.407, 0.292], [5.781, 9.256, 3.581], [2.966, 1.551, 0.927]]}}, "run_times": ["melt and quench on the learned potential PET-MAD-S 1.6 (with VASP's single points, to correct its pressure), 4 runs (101 atoms): 5,577 to 7,570 s each on 4 vCPUs (AMD EPYC, Intel Xeon).", "r²SCAN+rVV10 relaxation in VASP, 6 runs (101 to 104 atoms): 450 to 1,852 s each on 16 vCPUs (AMD EPYC, Intel Xeon).", "r²SCAN response to a field in VASP, 4 runs (101 to 104 atoms): 1,215 to 2,492 s each on 16 vCPUs (AMD EPYC, Intel Xeon).", "r²SCAN+rVV10 force constants in VASP, 4 runs (101 to 104 atoms): 566 to 776 s each on 16 vCPUs (AMD EPYC).", "r²SCAN+rVV10 elastic constants in VASP, 6 runs (101 to 104 atoms): 996 to 1,447 s each on 16 vCPUs (AMD EPYC, Intel Xeon).", "HSE06 levels in VASP, 4 runs (101 to 104 atoms): 180 to 240 s each on 16 vCPUs (Intel Xeon).", "r²SCAN optical spectrum in VASP, 4 runs (101 to 104 atoms): 741 to 923 s each on 16 vCPUs (AMD EPYC, Intel Xeon).", "melt and quench on the learned potential PET-MAD-S 1.6, 2 runs (104 atoms): 3,476 to 3,808 s each on 4 vCPUs (Intel Xeon)."]}